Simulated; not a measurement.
{"formula": "GeSi", "space_group": "F-43m", "property": "point defect", "of": {"defect": "interstitial Si"}, "method": {"name": "r²SCAN supercell at one k-point, searched from several starting structures in PBEsol, corrected for its size, and set against HSE06's band edges, with the energies from a larger supercell of 256 atoms", "program": "VASP 6.6.1, with our DFT code for the band edges and the permittivity, and pydefect 0.10.1 for the correction", "known_error": "This sort of defect wasn't checked systematically, but donors' levels deeper than 0.1 eV were 0.4 eV from measured ones on average, and anion vacancies' 0.6 eV; formation energies were 0.5 eV off for Schottky and Frenkel pairs, nearly all in halides, and a like calculation of neutral oxygen vacancies was 0.8 eV off; those tests had no larger supercell. None of our checks against measurement used the larger supercell that is used here, or its k-point."}, "caution": "Some of these results are doubtful; see the notes after them.", "values": {"host_band_gap_eV": 1.1, "stable_charges": [2, 0], "further_charges_may_be_stable": true, "transition_levels": [{"charges": "+2/0", "above_valence_band_eV": 0.45, "below_conduction_band_eV": 0.65}], "formation_energy_with_fermi_level_at_valence_band_top_eV": {"+2": 3.09, "0": 3.99, "-1": 5.25}, "formation_energy_with_fermi_level_in_mid_gap_eV": 3.99, "growth_for_these_energies": {"favours_the_defect": "most", "chemical_potentials_from_elements_at_0_K_eV": {"Si": 0.0}, "in_equilibrium_with": ["the phases into which the crystal would decompose, in its place", "elemental Si"]}}, "structure": {"cell": {"a": 5.545}, "sites": [["Ge", "4a", 0, 0, 0], ["Si", "4c", 0.25, 0.25, 0.25]], "relaxed_in": "r²SCAN", "starting_structure": "a calculated one from the Materials Project"}, "ground_state": {"method": "r²SCAN", "program": "our DFT code", "energy_above_hull_meV_per_atom": 13, "magnetic_order": "none"}, "notes_on_the_results": {"notes": ["Charges from +4 to −2 were calculated, in a supercell of 54 atoms whose images lie 11.8 Å apart. There, at one mean-value k-point, away from Γ, VASP relaxed 31 defect structures with PBEsol, and then, with r²SCAN, the best at each charge that the defect held. A relaxation stops, often at its first step in the second functional, once it is predicted to gain under 4 meV more in the first or 8 meV in the second, and that gain is counted. One that runs out of steps may have up to 50 meV left. The size correction (after Kumagai and Oba) uses a static permittivity of 13.0.", "Aligned by the mean electrostatic potential, HSE06's valence-band top lies 0.20 eV below r²SCAN's, and its conduction-band bottom 0.13 eV above r²SCAN's, whose gap is 0.78 eV with the supercell's settings. Unless it is said below, a deep level stays put while those edges move, so its depth changes by that edge's shift.", "With r²SCAN, VASP also relaxed the states that come within 1 eV of being stable in a larger supercell, of 256 atoms whose images lie 19.2 Å apart, and corrected them likewise. That changed their energies by +0.01 eV at +2, +0.25 eV at +1, +0.06 eV at 0 and +0.04 eV at −1. That cell is body-centred cubic, and its one k-point, the zone's corner P, at (¼, ¼, ¼), keeps the whole symmetry of a tetrahedral site. The first cell's k-point doesn't, and so it splits degenerate levels, and can lower a defect's energy and distort it falsely. So a distortion that is described here may be partly or wholly false. The results include those changes, while the structures and the energy of any state that wasn't run there are the first cell's. Counting from the valence-band top, the first cell alone gave (+2/0) at 0.42 eV.", "Not every state passed its checks in the larger supercell: at a charge of −2, its relaxation there used all its steps, and may not have come to rest. So that cell gives no settled energy at a charge of −2. Any figure for that charge is only rough, and takes its change from the nearest states that passed, as +0.04 eV at −2.", "In the larger supercell, at a charge of +1, a filled and an empty orbital of the same spin lie within 0.13 eV, and the atoms may have stopped short of a distortion that would split them further. So the energy at a charge of +1 turns on that, and isn't settled.", "The level (+2/0) takes more than one electron at once, but the energy at a charge of +1 isn't settled, so a negative U isn't shown. It isn't known whether the defect can turn negative.", "At a charge of +2, it has 4 Si at 2.46 to 2.50 Å and 6 Ge at 2.83 to 2.85 Å. At a charge of 0, it has 3 Si at 2.32 to 2.35 Å and 1 Ge at 2.38 Å, and one Ge atom has moved 2.3 Å away from it.", "At a charge of −2 it or the atoms near it can rearrange, but the best such structure that was found seems to miss being stable by 0.52 eV (which isn't settled) where it comes nearest: it has 1 Ge at 2.29 Å and 4 Si at 2.42 to 2.79 Å, and one Si atom has moved 1.1 Å away from it.", "These energies put the crystal 13 meV per atom above its competing phases of other formulas, which is within the functional's error, so it is taken as level with them, which narrows the chemical potentials' range or fixes them.", "No figures are given for its capture of a hole at a charge of +1, since the atoms' relaxation between the two charges was calculated only in the first supercell, whose k-point can distort them falsely.", "These numbers aren't settled, and are only for information. With the Fermi level at the valence-band top, the formation energy came out at 3.92 eV at a charge of +1 and 6.70 eV at −2.", "At a charge of −1, where it isn't stable, the last carriers may be the band's own, which only so small a cell holds near the defect. Each charge's spin was chosen at a k-point that splits degenerate levels, and in PBEsol unless another came close there, so a higher one may be the true one. At a charge of 0 it has pushed one Ge so far that it may have taken that atom's site, and left that atom as the interstitial. The two may then cost less apart. Only the nearest neighbours are listed, so longer bonds may be left out.", "Another form of this crystal is 5 meV per atom lower, so this one may be unstable to a distortion that this supercell can't hold.", "The remaining notes are on the crystal's structure and ground state.", "At its size, the gap in r²SCAN is typically 20 to 40% too narrow, by our tests, and can be under half the real one."]}, "run_times": {"this_property": ["Our DFT code, r²SCAN single point (2 atoms, 6×6×6 k-mesh): 2 s on 4 vCPUs (AMD EPYC 9R05).", "Our DFT code, HSE06 single point with band energies (2 atoms, 7×7×7 k-mesh, bands at 2 k-points): 6 s on 16 vCPUs (AMD EPYC).", "Our DFT code, r²SCAN single point with band energies (2 atoms, 432 k-points, bands at 4 k-points): 3 s on 4 vCPUs (Intel Xeon 6975P-C).", "Our DFT code, r²SCAN DFPT Γ-point phonons, permittivity and Born charges with their ground state (2 atoms, 7×7×7 k-mesh, 10×10×10 k-mesh for the density and further k-points of its own for the field's response): 12 s on 4 vCPUs (Intel Xeon 6975P-C).", "pydefect, finite-size charge corrections, 34 runs: 2 to 4 s each on 4 vCPUs, summing to 81 s.", "Its runs, timed or not, include those on the perfect crystal, and any on an element, but not those behind its hull of competing phases."]}}